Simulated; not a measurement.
{"formula": "MnHf4N5", "space_group": "I4/m", "property": "band gap", "method": {"name": "HSE06, without phonons or spin–orbit coupling", "program": "dft", "known_error": "In our tests HSE06 left no gap in two magnets that are measured to have one of about 1 eV or more."}, "notes": ["The calculation keeps the crystal's symmetry, so it could miss a gap that needs orbitals or charges to order, or atoms to pair.", "The remaining notes are on the crystal's structure and ground state.", "r²SCAN can give a metal moments that are too large, or that the real one lacks, and can choose the wrong order."], "caution": "The crystal's structure or ground state is in some doubt; see the notes after the results.", "structure": {"cell": {"a": 7.14, "c": 4.492}, "sites": [["Mn", "2a", 0, 0, 0], ["Hf", "8h", 0.2016, 0.3932, 0], ["N", "2b", 0, 0, 0.5], ["N", "8h", 0.0991, 0.6943, 0]], "relaxed_in": "r²SCAN", "starting_structure": "a calculated one from the Alexandria database"}, "values": {"band_gap_eV": 0.0}, "ground_state": {"method": "r²SCAN", "program": "dft", "energy_above_hull_meV_per_atom": 21, "band_gap_eV": 0.0, "band_gap_with_spin_orbit_eV": 0.0, "magnetic_order": "antiferromagnetic"}, "notes_on_the_results": {"notes": ["The valence and conduction bands overlap, by at least 0.69 eV.", "The remaining notes are on the crystal's structure and ground state.", "The ground state's bands, in r²SCAN, touch or overlap only slightly, and that functional can close a real gap."]}, "run_times": {"this_property": ["HSE06 single point with band energies, 2 runs (40 atoms, 16 k-points, bands at 7 k-points, spin-polarised): 77 to 89 s each on 32 vCPUs (AMD EPYC).", "PBEsol+U single point, 2 runs (40 atoms, 2×2×2 k-mesh, spin-polarised): 11 to 16 s each on 4 vCPUs (AMD EPYC).", "PBEsol+U search for the lowest filling of the orbitals (40 atoms, 2×2×2 k-mesh, spin-polarised, light settings): 46 s on 4 vCPUs (AMD EPYC).", "Together these used 93 vCPU-minutes."]}}